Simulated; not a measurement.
{"formula": "CaMnGe", "space_group": "P4/nmm", "property": "electronic permittivity and Born charges", "method": {"name": "HSE06 perturbation theory, with the ions held, on the structure from r²SCAN, in its magnetic order", "program": "dft", "known_error": "In our tests of HSE06 on 15 magnetic insulators, beside four in which it gave no value or didn't finish, the electronic permittivity was typically 6% from the measured one, and no crystal's mean error was much over 10%, except in two compounds of Eu, whose values were 20 and 51% too high."}, "notes": ["The indices and the reflectance, at normal incidence, hold well below the gap and above the vibrations, and the polarisability is by Clausius and Mossotti's relation. A single permittivity is a mean over directions, and the single index and the reflectance follow from the mean electronic permittivity. The principal indices are listed lowest first, and the birefringence is their spread.", "Tensors have x along a and y in the plane of a and b, and a Born tensor is that of the atom at its site's listed position, with a row for each direction of the field.", "The structure's stability wasn't tested in HSE06.", "The remaining notes are on the crystal's structure and ground state.", "r²SCAN can choose the wrong magnetic order, or give one to a crystal that really has none."], "caution": "Some of these results are doubtful; see the notes after them.", "values": {"electronic_permittivity": 14.4, "refractive_index": 3.79, "principal_refractive_indices": [3.547, 3.904, 3.904], "birefringence": 0.357, "reflectance_below_the_gap": 0.339, "electronic_polarisability_Å3_per_formula_unit": 12.5, "electronic_permittivity_tensor": [[15.2, 0, 0], [0, 15.2, 0], [0, 0, 12.6]], "born_charges_e": [{"site": "Ca", "mean": 2.44, "tensor": [[2.36, 0, 0], [0, 2.36, 0], [0, 0, 2.6]]}, {"site": "Mn", "mean": 0.65, "tensor": [[0.91, 0, 0], [0, 0.91, 0], [0, 0, 0.13]]}, {"site": "Ge", "mean": -3.09, "tensor": [[-3.27, 0, 0], [0, -3.27, 0], [0, 0, -2.73]]}]}, "structure": {"origin_choice": 2, "cell": {"a": 4.24, "c": 7.129}, "sites": [["Ca", "2c", 0.25, 0.25, 0.3333], ["Mn", "2a", 0.75, 0.25, 0], ["Ge", "2c", 0.25, 0.25, 0.782]], "relaxed_in": "r²SCAN", "starting_structure": "a measured one from the Crystallography Open Database"}, "ground_state": {"method": "r²SCAN", "program": "dft", "energy_above_hull_meV_per_atom": 0, "magnetic_order": "antiferromagnetic"}, "notes_on_the_results": {"notes": ["The DFT code puts the error of ε∞ from its k-points at 0.44, or 3.1% of its mean, which is within the 5% that we allow.", "Where the gap without exact exchange is narrow or closed, as it is here, HSE06's electronic permittivity can be far off.", "The remaining notes are on the crystal's structure and ground state.", "Calculated moments can open a gap as narrow as this crystal's in one that is really a metal, as r²SCAN's do in TaSe₂, though a real gap may also be wider."]}, "run_times": {"this_property": ["HSE06 single point (12 atoms, 32 k-points, spin-polarised): 23 s on 16 vCPUs (AMD EPYC).", "HSE06 DFPT permittivity and Born charges with their ground state (12 atoms, 32 k-points, 1,536-point k-mesh for the field's response in a reduced basis, 9-point k-mesh for the exact exchange in that response, spin-polarised): 45 min on 32 vCPUs (Intel Xeon).", "Together these used 24 vCPU-hours."]}}